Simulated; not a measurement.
{"formula": "Ba(O2)3", "space_group": "C2/c", "property": "relaxed structure and formation energy", "method": {"name": "r²SCAN", "program": "dft", "known_error": "On oxides and halides in our tests, it missed measured formation enthalpies by 0.07 eV per atom and volumes by 1% on average. Its competing phases and elements may have used any of our builds. Put on one zero, their energies agreed within 0.13 meV per atom in nine of ten, but about one magnetic run in fifty ended in another state."}, "notes": ["DFT took every step of the relaxation. No distortion of lower symmetry was looked for, except any that an order of spins or orbitals brings, so the crystal may be unstable against one.", "The hull is built from a list of measured and predicted phases of these elements, in the same method. Most of those were relaxed by a learned potential and then loosely by DFT, which in a few left the potential's cell as it was.", "A label such as O1 counts that element's sites, in the structure's order.", "A crystal with this formula and space group has been made, but this one began from another, predicted structure, and needn't have the same arrangement of atoms.", "The formation energy is relative to bcc Ba and O₂ molecules.", "Where the moments lie on non-metals, the gap in r²SCAN can be far narrower than a hybrid functional's.", "r²SCAN can choose the wrong magnetic order, or give one to a crystal that really has none."], "caution": "Some of these results are doubtful; see the notes after them.", "structure": {"cell": {"a": 6.618, "b": 11.213, "c": 6.761, "beta": 93.74}, "sites": [["Ba", "4e", 0, 0.1706, 0.25], ["O", "8f", 0.1763, 0.0403, 0.6212], ["O", "8f", 0.1713, 0.263, 0.9373], ["O", "8f", 0.2099, 0.3762, 0.4281]], "relaxed_in": "r²SCAN", "before_relaxation": {"source": "a calculated one from the Alexandria database", "space_group": "C2/c", "cell": {"a": 7.489, "b": 10.496, "c": 6.684, "beta": 93.66}, "sites": [["Ba", "4e", 0, 0.1794, 0.25], ["O", "8f", 0.1508, 0.056, 0.6179], ["O", "8f", 0.1907, 0.291, 0.958], ["O", "8f", 0.2134, 0.381, 0.4404]]}}, "values": {"formation_energy_eV_per_atom": -0.812, "energy_above_hull_meV_per_atom": 99, "cohesive_energy_eV_per_atom": 3.54, "band_gap_eV": 0.26, "gap_is_direct": false, "least_direct_gap_eV": 0.28, "density_g_per_cm3": 3.1, "volume_Å3_per_atom": 17.88, "magnetic_order": "antiferromagnetic", "kind_of_order_is_decided_in_this_method": false, "net_moment_μB_per_formula_unit": 0.0, "dimensions_of_bonding": 3, "is_polar": false, "nearest_neighbours_Å": {"O–O": 1.26, "Ba–O": 2.67}, "neighbours": {"Ba": "12 O at 2.67 to 3.07 Å", "O1": "1 O at 1.26 Å and 2 Ba at 2.80 and 3.07 Å", "O2": "1 O at 1.33 Å and 2 Ba at 2.67 and 2.69 Å", "O3": "1 O at 1.26 Å and 2 Ba at 2.86 and 2.91 Å"}, "lowest_mixture_of_other_formulas": [{"formula": "O2", "space_group": "C2/m", "share_of_atoms": 0.571, "formation_energy_eV_per_atom": -0.028, "structure_is_from": "the Materials Project"}, {"formula": "BaO2", "space_group": "I4/mmm", "share_of_atoms": 0.429, "formation_energy_eV_per_atom": -2.087, "structure_is_from": "the Materials Project"}], "energy_above_that_mixture_meV_per_atom": 99, "lower_form_from_a_second_start": {"space_group": "C2/c", "cell": {"a": 6.218, "b": 11.224, "c": 6.807, "beta": 95.07}, "sites": [["Ba", "4e", 0, 0.1606, 0.25], ["O", "8f", 0.2193, 0.032, 0.5963], ["O", "8f", 0.1855, 0.2295, 0.9246], ["O", "8f", 0.1675, 0.3781, 0.4353]]}}, "notes_on_the_results": {"notes": ["A second start reached a lower form with another magnetic state, so the kind of order isn't decided.", "Through its 12 O, Ba shares edges with 6 Ba.", "Started from a learned potential's guess instead, DFT relaxes the crystal into another form, with space group C2/c and 16.90 Å³ per atom, which is 3 meV per atom lower. That form is ferromagnetic, with moments of up to 0.45 μB within atomic spheres.", "Neighbours in that form: Ba has 12 O at 2.68 to 2.99 Å. O1 has 1 O at 1.26 Å and 2 Ba at 2.81 and 2.99 Å. O2 has 1 O at 1.33 Å and 2 Ba at 2.68 and 2.70 Å. O3 has 1 O at 1.26 Å and 2 Ba at 2.88 and 2.90 Å.", "The other values and the later notes are of the crystal, and not of that form.", "Another structure of this formula, one from the Materials Project in space group Pbca, lies 27 meV per atom below the crystal. That structure has a formation energy of −0.839 eV per atom and 15.0 Å³ per atom, and is listed with 56 atoms in its primitive cell. On its own mesh of k-points, that structure's gap is 0.5 eV in r²SCAN (a full calculation may find another magnetic order, and a gap that differs by about 1 eV). The Materials Project or the COD lists a sample in that space group.", "The band gap is indirect, from the zone-boundary point k = (0.5, 0.5, −0.5) to the zone-boundary point k = (0.5, 0.5, 0). The least direct gap lies at the zone-boundary point k = (0.5, 0.5, −0.5). Here k is in the reciprocal axes of the conventional cell."]}, "run_times": {"relaxation_and_ground_state": ["The learned potential PET-MAD, first guess at the structure, which DFT may not use (14 atoms): 19 s on 4 vCPUs (AMD EPYC).", "r²SCAN single point, 4 runs (14 atoms): from 11 s (108 k-points, light settings) to 21 s (36 k-points, spin-polarised) on 4 vCPUs (AMD EPYC), summing to 58 s.", "r²SCAN single point, 57 runs (spin-polarised): from 7 s (14 atoms, 84 k-points, light settings) to 57 s (28 atoms, 216 k-points) on 16 vCPUs (AMD EPYC), summing to 15 min.", "r²SCAN relaxation, 11 runs (spin-polarised): from 9 s (14 atoms, 45 k-points, 2 steps) to 78 s (14 atoms, 150 k-points, 24 steps) on 16 vCPUs (AMD EPYC), summing to 6.7 min.", "r²SCAN single point, 7 runs (14 atoms, spin-polarised, light settings): from 12 s (84 k-points) to 21 s (5×5×5 k-mesh) on 16 vCPUs (AMD EPYC), summing to 2.0 min.", "r²SCAN single point with band energies, 2 runs (14 atoms, 180 k-points, spin-polarised): 24 s (bands at 264 k-points) and 25 s (bands at 68 k-points) on 16 vCPUs (AMD EPYC).", "Together these used 6.5 vCPU-hours."]}}